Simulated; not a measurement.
{"formula": "Ca2ZnMoO6", "space_group": "R3", "property": "phonon spectrum", "method": {"name": "harmonic phonons by finite displacements in r²SCAN", "program": "The DFT code for the forces and phonopy 4.13 for the interpolation, with our own scripts for the force constants and sums", "known_error": "In our tests of r²SCAN on insulators without moments, the highest optical frequency at Γ, without any longitudinal shift, was typically 1.3% from the measured one (91 crystals) and the entropy at 298 K 1.2% (62), with nine in ten within about 6 and 4%, but one soft polar mode was 30% too low."}, "notes": ["The force constants are from frozen waves at 4 distinct wavevectors, on a superlattice that is at least 11 Å across.", "The LO–TO splitting is from Born charges and ε∞ found by perturbation theory with r²SCAN.", "The optical frequencies at Γ are without the shift of the longitudinal modes.", "The sums over the modes are given whether or not the crystal survives to each temperature, and leave out anharmonicity and thermal expansion.", "An instability between the calculated wavevectors could be missed, as could a weak one to a uniform strain.", "The Debye temperature is that of a Debye spectrum with the same mean frequency, and can lie far from the usual one, which rests on the sound waves.", "The dispersion's lines are in the reciprocal axes of the conventional cell, and run from Γ up to the wave that doubles the primitive cell. A point with * is interpolated, which is least sure for the lowest branches, and can make a real mode imaginary. At ζ = 0 the longitudinal modes have their shift for that direction.", "Wavevectors q are in the reciprocal axes of the conventional cell.", "The remaining notes are on the crystal's structure and ground state.", "The gap in r²SCAN is typically 20 to 30% too narrow, by our tests."], "structure": {"cell": {"a": 5.5, "c": 13.538}, "sites": [["Ca", "3a", 0, 0, 0], ["Ca", "3a", 0, 0, 0.4985], ["Zn", "3a", 0, 0, 0.7377], ["Mo", "3a", 0, 0, 0.2305], ["O", "9b", 0.0098, 0.4242, 0.9681], ["O", "9b", 0.0926, 0.7329, 0.8063]], "relaxed_in": "r²SCAN", "starting_structure": "a calculated one from the Alexandria database"}, "values": {"has_imaginary_modes": false, "highest_frequency_cm-1": 804, "optical_frequencies_at_gamma_cm-1": [137, 137, 141, 159, 190, 190, 191, 213, 213, 239, 239, 281, 281, 293, 330, 336, 336, 351, 448, 462, 462, 535, 535, 574, 617, 617, 799], "highest_longitudinal_frequency_at_gamma_cm-1": 804, "frequencies_at_zone_boundary_cm-1": {"q = (1/2, 0, 1/2)": [76, 79, 100, 108, 141, 146, 170, 175, 192, 196, 205, 228, 244, 257, 266, 300, 313, 343, 355, 368, 414, 443, 458, 497, 520, 528, 590, 626, 767, 790], "q = (0, 1/2, 1)": [82, 98, 103, 119, 126, 137, 156, 166, 176, 208, 217, 234, 241, 254, 275, 308, 321, 340, 379, 398, 419, 431, 453, 493, 535, 583, 606, 634, 720, 780], "q = (0, 0, 3/2)": [91, 91, 110, 114, 114, 119, 188, 207, 207, 229, 229, 250, 250, 258, 291, 302, 302, 341, 370, 370, 432, 436, 436, 469, 520, 520, 619, 619, 745, 795]}, "dispersion_cm-1": {"(ζ, 0, 0)": {"ζ = 0": [0, 0, 0, 137, 141, 146, 159, 190, 191, 191, 213, 231, 239, 246, 281, 287, 293, 330, 336, 351, 448, 448, 462, 491, 535, 538, 574, 617, 766, 799], "ζ = 3/4*": [76, 86, 117, 123, 131, 143, 172, 175, 191, 209, 223, 229, 245, 270, 284, 309, 314, 337, 359, 370, 414, 444, 458, 475, 524, 543, 598, 633, 743, 790], "ζ = 3/2": [82, 98, 103, 119, 126, 137, 156, 166, 176, 208, 217, 234, 241, 254, 275, 308, 321, 340, 379, 398, 419, 431, 453, 493, 535, 583, 606, 634, 720, 780]}, "(ζ, ζ, 0)": {"ζ = 0": [0, 0, 0, 137, 141, 146, 159, 190, 191, 191, 213, 231, 239, 246, 281, 287, 293, 330, 336, 351, 448, 448, 462, 491, 535, 538, 574, 617, 766, 799], "ζ = 1/3*": [87, 96, 108, 120, 127, 131, 145, 170, 185, 207, 218, 234, 246, 261, 280, 301, 315, 338, 368, 392, 413, 429, 458, 492, 522, 563, 592, 635, 745, 784], "ζ = 1/2": [82, 98, 103, 119, 126, 137, 156, 166, 176, 208, 217, 234, 241, 254, 275, 308, 321, 340, 379, 398, 419, 431, 453, 493, 535, 583, 606, 634, 720, 780]}, "(0, 0, ζ)": {"ζ = 0": [0, 0, 0, 137, 137, 156, 179, 190, 190, 213, 213, 239, 239, 261, 281, 281, 302, 336, 336, 348, 417, 455, 462, 462, 535, 535, 617, 617, 730, 804], "ζ = 3/4*": [50, 55, 104, 131, 134, 135, 169, 200, 203, 217, 218, 244, 247, 260, 289, 293, 297, 344, 346, 357, 424, 451, 453, 462, 527, 527, 616, 621, 737, 801], "ζ = 3/2": [91, 91, 110, 114, 114, 119, 188, 207, 207, 229, 229, 250, 250, 258, 291, 302, 302, 341, 370, 370, 432, 436, 436, 469, 520, 520, 619, 619, 745, 795]}}, "density_of_states": {"bin_width_cm-1": 50, "percent_of_modes": [0, 6, 14, 11, 13, 8, 9, 6, 7, 7, 5, 4, 4, 0, 2, 4, 0]}, "mean_frequency_cm-1": 332, "mean_frequency_by_element_cm-1": {"Ca": 202, "Zn": 173, "Mo": 264, "O": 412}, "debye_temperature_of_the_mean_frequency_K": 636, "widest_gap_cm-1": 81, "branch_groups": [{"branches": 17, "range_cm-1": [0, 321], "kinetic_energy_percent": {"O": 39, "Ca": 33, "Zn": 17, "Mo": 12}}, {"branches": 7, "range_cm-1": [329, 498], "kinetic_energy_percent": {"O": 83}}, {"branches": 4, "range_cm-1": [518, 639], "kinetic_energy_percent": {"O": 93}}, {"branches": 1, "range_cm-1": [720, 767], "kinetic_energy_percent": {"O": 89}}, {"branches": 1, "range_cm-1": [780, 804], "kinetic_energy_percent": {"O": 98}}], "zero_point_energy_meV_per_atom": 61.7, "vibrational_free_energy_meV_per_atom": {"50 K": 61, "100 K": 60, "200 K": 50, "298 K": 32, "600 K": -59, "1000 K": -236}, "vibrational_entropy_J_per_K_mol_atoms": {"50 K": 1.2, "100 K": 5.1, "200 K": 13.7, "298 K": 20.9, "600 K": 36.1, "1000 K": 48.3}, "isochoric_heat_capacity_J_per_K_mol_atoms": {"50 K": 3.1, "100 K": 8.7, "200 K": 16.1, "298 K": 19.7, "600 K": 23.3, "1000 K": 24.3}, "isochoric_specific_heat_at_298_K_J_per_g_K": 0.584, "mean_on_site_force_constant_N_per_m": {"Ca": 118, "Zn": 138, "Mo": 569, "O": 194}, "rms_displacement_along_one_axis_at_298_K_Å": {"Ca": 0.095, "Zn": 0.082, "Mo": 0.067, "O": 0.093}, "rms_displacement_along_one_axis_at_0_K_Å": {"Ca": 0.051, "Zn": 0.042, "Mo": 0.033, "O": 0.059}, "rms_displacement_by_axis_at_298_K_Å": {"Ca": {"c": 0.106, "perpendicular to c": 0.089}, "Zn": {"c": 0.087, "perpendicular to c": 0.079}, "Mo": {"c": 0.07, "perpendicular to c": 0.066}, "O": {"c": 0.1, "perpendicular to c": 0.09}}}, "ground_state": {"method": "r²SCAN", "program": "dft", "energy_above_hull_meV_per_atom": 56, "magnetic_order": "none"}, "notes_on_the_results": {"notes": ["The zone's boundary is listed only where a wave doubles the cell. The softest mode there has 34% of its kinetic energy on Ca, 32% on O and 30% on Mo."]}, "run_times": {"this_property": ["r²SCAN single point, 93 runs: from 11 s (10 atoms, 128 k-points) to 32 s (20 atoms, 64 k-points) on 4 vCPUs (AMD EPYC), summing to 33 min.", "r²SCAN DFPT permittivity and Born charges with their ground state (10 atoms, 5×5×5 k-mesh, further k-points of its own for the field's response): 12 s on 16 vCPUs (AMD EPYC).", "phonopy, phonon spectrum and thermal properties from given force constants (10 atoms): 6 s on 4 vCPUs (AMD EPYC).", "phonopy, phonon density of states from given force constants (10 atoms): 4 s on 4 vCPUs (AMD EPYC).", "phonopy, phonon dispersion from given force constants (10 atoms): 2 s on 4 vCPUs (AMD EPYC).", "Together these used 2.3 vCPU-hours."]}}